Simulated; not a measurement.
{"material": "ZnO with Cd on 8.33% of the cation sites, as a (0001) film at -2% biaxial strain", "series": ["ZnO with 4 X on cation sites, in a cell of 48 formula units, as a film at -2% strain: the element X changes", "ZnO with 4 Cd on cation sites, in a cell of 48 formula units, as a film: the strain changes", "ZnO with n Cd on cation sites, in a cell of 48 formula units, as a film at -2% strain: the number n changes"], "method": "Plane-wave PAW DFT in our DFT code, with static nuclei, in a neutral periodic cell of 48 formula units, Zn44Cd4O48. Structures were searched with the learned potential PET-MAD, which also proposed the steps, and relaxed on r²SCAN+rVV10's forces at the k-point (¼, ¼, ¼). Values in r²SCAN, PBEsol and LDA are each relaxed again in that functional, on its own lattice, and HSE06's are single points on the r²SCAN+rVV10 structures. Energies, gaps and charges are taken on four k-points that include Γ, after a search for lower electronic states, which also tries spin in the main method, and in the others if the gap is narrow. A gap is between the last filled and the first empty level there, a defect's included. The smooth cutoff is centred at 570 eV, or 510 eV in HSE06. The film is a bulk cell with no surfaces, whose plane is held at this strain from the same composition's stress-free wurtzite phase (positive is tensile). Its height is free. The cations are in one fixed quasi-random arrangement. Coordinations are Hoppe's effective ones, with their weighted bond lengths. The layered structure is the wurtzite's own cell, relaxed with each column's mean buckling held at zero, so it needn't be a minimum. Two cells' levels are lined up by the mean electrostatic potential at their O atoms. There is no vibrational, surface or interface energy.", "known_errors": ["The checks against measurements give mean differences, for r²SCAN+rVV10 unless another method is named. Our marks were set beforehand. A value's is in brackets, and changes between compositions or stresses have to be within 50% of their size, with 80% going the right way.", "The lattice constant a, against AlScN and GaScN films: 0.8% off on 13 values (mark 1%); the changes are 31% off; 9 of 9 go the right way. This met our marks.", "The ratio c/a, against AlScN, AlBN, GaScN and ZnMgO films: 0.9% off on 20 values (mark 1.5%); the changes are 33% off; 12 of 12 go the right way. This met our marks.", "The HSE06 gap, against AlScN, AlBN, AlYN and ZnMgO films: 12% off on 13 values (mark 10%); the changes are 39% off; 7 of 8 go the right way. This missed our marks.", "The dopant's share past which rock salt is lower than wurtzite, against where it first appears in films: 33% off on 4 values (mark 25%). This missed our marks. It's 49% against 35 to 40% in AlScN, 37% against 58% in ZnMgO, and 19% against 30% in AlCrN.", "Other dopants weren't checked, nor the effects of vacancies or strain.", "VASP's r²SCAN+rVV10 differs by 1% on 7 energies (of 339 meV per formula unit on average).", "In undoped crystals, on 33 energies (of 350 meV per formula unit on average), the differences from the RPA are 3% for r²SCAN+rVV10, 5% for r²SCAN, 9% for PBEsol, 6% for LDA and 4% for HSE06.", "A doped cell's stress-free phases are searched twice, the second time harder. So a lower form may remain.", "Another quasi-random arrangement of the dopants changed 36 energies between phases by 5% on average, and 27 meV per formula unit at most."], "energy_over_the_wurtzite_phase_meV_per_formula_unit": {"layered hexagonal (held flat)": {"r²SCAN+rVV10": 345.7, "r²SCAN": 333.9, "PBEsol": 318.4, "LDA": 347.5, "HSE06": 357.2, "methods_agree_on_the_sign": "yes"}}, "lowest_of_these": {"r²SCAN+rVV10": "wurtzite", "r²SCAN": "wurtzite", "PBEsol": "wurtzite", "LDA": "wurtzite", "HSE06": "wurtzite"}, "changes": {"from": "ZnO with Cd on 8.33% of the cation sites, as a (0001) film at 0% biaxial strain", "the layered hexagonal (held flat) phase's energy over the wurtzite phase's, in meV per formula unit": {"r²SCAN+rVV10": 103.5, "r²SCAN": 90.9, "PBEsol": 77.0, "LDA": 85.6, "HSE06": 66.2, "methods_agree_on_the_sign": "yes"}, "the wurtzite phase's gap, in eV": {"r²SCAN+rVV10": -0.03, "r²SCAN": -0.03, "PBEsol": -0.03, "LDA": -0.04, "HSE06": -0.03, "methods_agree_on_the_sign": "too close to tell"}, "the wurtzite phase's last filled and first empty levels, in eV": {"HSE06": [0.08, 0.05]}}, "phases": {"wurtzite": {"search": "PET-MAD relaxed 17 starts, of which 17 kept this phase, and r²SCAN+rVV10 refined 1.", "r²SCAN+rVV10": {"a_A": 3.191, "c_A": 5.346, "c_over_a": 1.675, "mean_u": 0.3694, "least_and_most_buckling_of_a_column_A": [0.61, 0.73], "volume_per_cation_site_A3": 23.58, "by_element": {"Zn": {"coordination": 4.0, "bond_A": 1.957, "bader_charge_e": 1.29}, "Cd": {"coordination": 4.0, "bond_A": 2.154, "bader_charge_e": 1.21}, "O": {"coordination": 3.9, "bond_A": 1.966, "bader_charge_e": -1.28}}, "mean_stress_in_the_plane_GPa": -4.2}, "r²SCAN": {"a_A": 3.202, "c_A": 5.359}, "PBEsol": {"a_A": 3.194, "c_A": 5.36}, "LDA": {"a_A": 3.153, "c_A": 5.3}, "gap_eV": {"r²SCAN+rVV10": 1.01, "r²SCAN": 1.05, "PBEsol": 0.53, "LDA": 0.6, "HSE06": 2.32}}, "layered hexagonal (held flat)": {"r²SCAN+rVV10": {"a_A": 3.191, "c_A": 5.371, "c_over_a": 1.683, "mean_u": 0.5, "least_and_most_buckling_of_a_column_A": [0.0, 0.0], "volume_per_cation_site_A3": 23.69, "by_element": {"Zn": {"coordination": 3.4, "bond_A": 1.888, "bader_charge_e": 1.27}, "Cd": {"coordination": 4.3, "bond_A": 2.171, "bader_charge_e": 1.25}, "O": {"coordination": 3.2, "bond_A": 1.892, "bader_charge_e": -1.27}}, "mean_stress_in_the_plane_GPa": -14.5}, "r²SCAN": {"a_A": 3.202, "c_A": 5.454}, "PBEsol": {"a_A": 3.194, "c_A": 5.481}, "LDA": {"a_A": 3.153, "c_A": 5.369}, "gap_eV": {"r²SCAN+rVV10": 1.04, "r²SCAN": 1.08, "PBEsol": 0.62, "LDA": 0.68, "HSE06": 2.33}, "last_filled_and_first_empty_levels'_shifts_from_the_wurtzite_phase_eV": {"HSE06": [0.03, 0.04]}}}, "r²SCAN+rVV10_structure_of_the_wurtzite_phase": {"cell_A": [[9.574, 0.0, 0.0], [0.0, 11.056, 0.0], [0.0, 0.0, 10.692]], "fractional_positions": {"Zn": "0.9985 0.0023 0.9998; 0.1650 0.2497 0.9988; 0.0018 0.1675 0.2511; 0.1630 0.4165 0.2457; 0.9957 0.0000 0.4995; 0.1619 0.2512 0.5011; 0.0000 0.1670 0.7488; 0.1612 0.4157 0.7556; 0.9977 0.5010 0.9998; 0.1639 0.7496 0.0000; 0.0014 0.6664 0.2501; 0.1638 0.9160 0.2440; 0.9951 0.4996 0.5007; 0.1610 0.7511 0.4989; 0.0014 0.6648 0.7485; 0.1608 0.9154 0.7550; 0.3322 0.9998 0.9995; 0.5010 0.2453 0.0043; 0.3298 0.1686 0.2465; 0.5019 0.4120 0.2443; 0.5051 0.2465 0.4940; 0.3306 0.1655 0.7534; 0.3293 0.5026 0.0067; 0.4995 0.7505 0.9942; 0.3309 0.6713 0.2473; 0.4998 0.9206 0.2442; 0.5010 0.7535 0.5062; 0.3290 0.6731 0.7537; 0.5032 0.9173 0.7544; 0.6684 0.0010 0.9995; 0.8332 0.2494 0.9994; 0.6699 0.1650 0.2496; 0.8370 0.4120 0.2498; 0.6719 0.9980 0.4993; 0.8337 0.2486 0.4995; 0.6688 0.1618 0.7484; 0.8377 0.4141 0.7507; 0.6707 0.5009 0.0002; 0.8355 0.7519 0.9950; 0.8368 0.9200 0.2487; 0.6739 0.4968 0.5020; 0.8372 0.7515 0.5045; 0.6697 0.6694 0.7487; 0.8358 0.9179 0.7499", "Cd": "0.3326 0.9999 0.5015; 0.5013 0.4116 0.7574; 0.3336 0.5007 0.4952; 0.6668 0.6695 0.2549", "O": "0.0006 0.0041 0.1823; 0.1646 0.2511 0.1816; 0.9991 0.1649 0.4349; 0.1494 0.4113 0.4273; 0.0005 0.0016 0.6834; 0.1671 0.2509 0.6855; 0.9994 0.1674 0.9322; 0.1655 0.4173 0.9391; 0.9977 0.5014 0.1829; 0.1642 0.7497 0.1823; 0.9976 0.6643 0.4341; 0.1505 0.9121 0.4262; 0.0001 0.4993 0.6840; 0.1638 0.7527 0.6829; 0.0002 0.6656 0.9318; 0.1643 0.9166 0.9383; 0.3305 0.0020 0.1846; 0.5014 0.2441 0.1868; 0.3306 0.1821 0.4283; 0.5178 0.4104 0.4283; 0.3311 0.9966 0.7031; 0.4994 0.2323 0.6766; 0.3329 0.1676 0.9369; 0.4981 0.4161 0.9583; 0.3333 0.5012 0.1924; 0.4876 0.7579 0.1753; 0.3338 0.6857 0.4296; 0.5154 0.9118 0.4265; 0.3193 0.5077 0.6960; 0.4991 0.7508 0.6900; 0.3310 0.6669 0.9369; 0.5011 0.9190 0.9373; 0.6694 0.9999 0.1825; 0.8354 0.2470 0.1829; 0.6713 0.1625 0.4330; 0.8348 0.4128 0.4329; 0.6682 0.9961 0.6831; 0.8327 0.2487 0.6839; 0.6668 0.1671 0.9323; 0.8341 0.4152 0.9337; 0.6709 0.4880 0.1814; 0.8478 0.7582 0.1769; 0.6680 0.6662 0.4558; 0.8344 0.9137 0.4323; 0.6806 0.5049 0.6841; 0.8372 0.7523 0.6878; 0.6677 0.6668 0.9343; 0.8338 0.9189 0.9328"}}, "run_times": ["one phase's search with PET-MAD, and its r²SCAN+rVV10 relaxations in our DFT code, 2 runs (96 atoms): 58 to 135 s each on 8 vCPUs (AMD EPYC).", "one phase's r²SCAN+rVV10 relaxations in our DFT code as a clamped film, with starts and steps from PET-MAD (96 atoms): 111 s on 8 vCPUs (Intel Xeon).", "one route's r²SCAN+rVV10 relaxations and elastic bands in our DFT code, with starts and steps from PET-MAD (96 atoms): 1,939 s on 8 vCPUs (AMD EPYC 9755).", "r²SCAN+rVV10 single points in our DFT code, with a search for lower electronic states and Bader charges (96 atoms): 723 s on 8 vCPUs (AMD EPYC 9755).", "the phases, bands and saddle relaxed again in r²SCAN, in our DFT code, with steps from PET-MAD (96 atoms): 507 s on 8 vCPUs (AMD EPYC 9755).", "r²SCAN single points in our DFT code, with a search for lower electronic states (96 atoms): 118 s on 8 vCPUs (AMD EPYC 9755).", "the phases, bands and saddle relaxed again in PBEsol, in our DFT code, with steps from PET-MAD (96 atoms): 2,032 s on 8 vCPUs (AMD EPYC 9755).", "PBEsol single points in our DFT code, with a search for lower electronic states (96 atoms): 643 s on 8 vCPUs (AMD EPYC 9755).", "the phases, bands and saddle relaxed again in LDA, in our DFT code, with steps from PET-MAD (96 atoms): 634 s on 8 vCPUs (AMD EPYC 9755).", "LDA single points in our DFT code, with a search for lower electronic states (96 atoms): 499 s on 8 vCPUs (AMD EPYC 9755).", "HSE06 single points in our DFT code, with a search for lower electronic states (96 atoms): 34 s on one H100."]}